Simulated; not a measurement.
{"formula": "Ag2ScCl5", "space_group": "Cmcm", "property": "effective masses", "method": {"name": "r²SCAN+rVV10 without spin–orbit coupling or phonons, as the bare bands' conductivity masses, averaged over each edge's carriers at 300 K", "program": "The DFT code and BoltzTraP2 26.3.1"}, "notes": ["A carrier's mass is the harmonic mean over directions.", "The distance to the next band is the least at one k-point, among the states within 0.1 eV of the edge.", "Coordinates of k are in the reciprocal axes of the conventional cell.", "The remaining notes are on the crystal's structure and ground state.", "r²SCAN+rVV10 puts Cu's and Ag's filled d levels too high, so such a compound's gap is typically 1 to 2 eV too narrow, and can close."], "caution": "Some of these results are doubtful; see the notes after them.", "structure": {"cell": {"a": 4.976, "b": 12.938, "c": 13.052}, "sites": [["Ag", "8f", 0, 0.1522, 0.0531], ["Sc", "4c", 0, 0.8177, 0.25], ["Cl", "4c", 0, 0.2929, 0.25], ["Cl", "8f", 0, 0.0493, 0.6215], ["Cl", "8f", 0, 0.3174, 0.6065]], "relaxed_in": "r²SCAN+rVV10", "starting_structure": "a calculated one from the Alexandria database"}, "values": {"electron_mass_mₑ": 3.7, "electron_masses_by_direction_mₑ": {"along a": 1.5, "along b": 8.4, "along c": 24}, "electron_density_of_states_mass_mₑ": 4.8, "effective_density_of_conduction_states_at_300_K_per_cm3": 2.7e+20, "conduction_bottom_at": "zone-boundary point k = (0, 1, 0)", "distance_to_the_next_conduction_band_eV": 0.0, "hole_mass_mₑ": 3.2, "hole_masses_by_direction_mₑ": {"along c": 1.7, "along a": 3.3, "along b": 29}, "hole_density_of_states_mass_mₑ": 5.3, "effective_density_of_valence_states_at_300_K_per_cm3": 3.1e+20, "valence_top_at": "near k = (0.44, 0, 0)", "distance_to_the_next_valence_band_eV": 0.03}, "ground_state": {"method": "r²SCAN+rVV10", "program": "dft", "energy_above_hull_meV_per_atom": 78, "magnetic_order": "none"}, "notes_on_the_results": {"on_the_method": {"known_error": "We have no test on bands as narrow as its electrons' and holes', whose masses depend strongly on the functional, and whose real carriers often hop as small polarons."}}, "run_times": {"this_property": ["r²SCAN+rVV10 single point with band energies, 6 runs (16 atoms, 24 k-points): from 17 s (bands at 40 k-points) to 31 s (bands at 320 k-points) on 16 vCPUs (Intel Xeon), summing to 2.4 min.", "r²SCAN+rVV10 single point with band energies (16 atoms, 24 k-points, bands at 2 k-points): 16 s on 4 vCPUs (Intel Xeon).", "BoltzTraP2, band interpolation and Boltzmann transport (16 atoms, 12 bands, 557 irreducible k-points): 20 s on 4 vCPUs (AMD EPYC).", "Together these used 41 vCPU-minutes."]}}